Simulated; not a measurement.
{"formula": "Sr4GeP4", "space_group": "P4_2/nmc", "property": "effective masses", "method": {"name": "r²SCAN+rVV10 without spin–orbit coupling or phonons, as the bare bands' conductivity masses, averaged over each edge's carriers at 300 K", "program": "The DFT code and BoltzTraP2 26.3.1"}, "notes": ["A carrier's mass is the harmonic mean over directions.", "The distance to the next band is the least at one k-point, among the states within 0.1 eV of the edge.", "Spin–orbit coupling splits a degenerate valence top, and can make the holes' density-of-states mass lighter."], "caution": "Some of these results are doubtful; see the notes after them.", "structure": {"origin_choice": 2, "cell": {"a": 8.714, "c": 6.407}, "sites": [["Sr", "8g", 0.25, 0.0186, 0.5679], ["Ge", "2a", 0.75, 0.25, 0.75], ["P", "8g", 0.25, 0.5235, 0.0468]], "relaxed_in": "r²SCAN+rVV10", "starting_structure": "a calculated one from the Alexandria database"}, "values": {"electron_mass_mₑ": 0.66, "electron_masses_by_direction_mₑ": {"in the ab plane": 0.49, "along c": 2.1}, "electron_density_of_states_mass_mₑ": 0.91, "effective_density_of_conduction_states_at_300_K_per_cm3": 2.2e+19, "conduction_bottom_at": "Γ", "distance_to_the_next_conduction_band_eV": 0.49, "hole_mass_mₑ": 1.1, "hole_masses_by_direction_mₑ": {"in the ab plane": 0.78, "along c": 3.6}, "hole_density_of_states_mass_mₑ": 2.3, "effective_density_of_valence_states_at_300_K_per_cm3": 8.5e+19, "valence_top_at": "Γ", "distance_to_the_next_valence_band_eV": 0.0}, "ground_state": {"method": "r²SCAN+rVV10", "program": "dft", "energy_above_hull_meV_per_atom": 31, "magnetic_order": "none"}, "notes_on_the_results": {"notes": ["Two bands meet at the valence top, to within 5 meV.", "The gap of these bands, 0.55 eV, is well under HSE06's with spin–orbit coupling, 0.96, so their edges may be other states than the real ones, or have other shapes.", "The remaining notes are on the crystal's structure and ground state.", "The crystal lies 31 meV per atom above another structure of this formula, one from the Materials Project in space group P-43n.", "At its size, the gap in r²SCAN+rVV10 is typically 20 to 40% too narrow, by our tests, and can be under half the real one."], "on_the_method": {"known_error": "These bands' gap is far from HSE06's, which our tests don't cover, and a light band's mass can then be off by a factor of two or more."}}, "run_times": {"this_property": ["r²SCAN+rVV10 single point with band energies, 5 runs (18 atoms, 54 k-points): from 9 s (bands at 24 k-points) to 28 s (bands at 320 k-points) on 16 vCPUs (AMD EPYC), summing to 1.7 min.", "r²SCAN+rVV10 single point with band energies, 2 runs (18 atoms, 54 k-points): 15 s (bands at 1 k-point) and 19 s (bands at 5 k-points) on 4 vCPUs (AMD EPYC).", "BoltzTraP2, band interpolation and Boltzmann transport (18 atoms, 7 bands, 315 irreducible k-points): 13 s on 4 vCPUs (AMD EPYC).", "Together these used 30 vCPU-minutes."]}}